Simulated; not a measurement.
{"formula": "Na3La2PuTe6", "space_group": "C2/m", "property": "relaxed structure and formation energy", "method": {"name": "r²SCAN+rVV10", "program": "dft", "known_error": "On compounds of Pa to Cm in our tests, with or without rVV10, it missed over 50 measured formation enthalpies by 0.07 to 0.08 eV per atom and 147 volumes by 2.2% on average."}, "notes": ["A learned potential took the relaxation's first steps, and DFT finished it. No distortion of lower symmetry was looked for, except any that an order of spins or orbitals brings, so the crystal may be unstable against one.", "The values with spin–orbit coupling rest on a further run, with no atom moved and the spins started along c. All the others leave it out. With Pa to Cm we haven't tested the coupling's effect on the formation energy against measurement, and it can differ much between functionals and between programs.", "The hull is built from a list of measured and predicted phases of these elements, in the same method. Most of those were relaxed by a learned potential and then loosely by DFT, which in a few left the potential's cell as it was.", "In our tests the cohesive energies of Th to Cm missed by up to 1 eV per atom.", "The density takes Pu's mass number as 244.", "A label such as Na1 counts that element's sites, in the structure's order.", "The formation energy is relative to bcc Na, double hcp La, distorted δ-Pu (not its usual form, antiferromagnetic in r²SCAN+rVV10, unlike the real metal) and trigonal Te.", "Our list of phases has no other structure of this formula, so none was compared.", "A partly filled 5f shell has several states in r²SCAN, and a calculation can end in one that is up to 0.1 eV per atom above the lowest, with another gap and another ranking of the magnetic orders.", "The moments on plutonium are the spins alone, without the orbital moment, which opposes the spin and is usually as large or larger. The real moments on plutonium, and their order, may be quite different, or they may vanish. With five 5f electrons plutonium's real moment is about 1 μB at most, and with six it is zero, so a larger spin here doesn't mean a larger real moment.", "Plutonium has no stable isotope, so this crystal is radioactive.", "Its gap is called direct or indirect in the zone of the magnetic cell, which is twice as large as the crystal's primitive cell and folds its bands.", "With moments on an open 5f shell, the gap in r²SCAN+rVV10 was typically one to two thirds of HSE06's in our tests, both without spin–orbit coupling, which may narrow them.", "With spin–orbit coupling a gap in r²SCAN+rVV10 is usually too narrow, so it needn't be nearer the real one than the gap without.", "r²SCAN+rVV10 can choose the wrong magnetic order, or give one to a crystal that really has none."], "caution": "Some of these results are doubtful; see the notes after them.", "structure": {"cell": {"a": 7.954, "b": 13.732, "c": 7.835, "beta": 109.69}, "sites": [["Na", "2a", 0, 0, 0], ["Na", "4g", 0, 0.332, 0], ["La", "4h", 0, 0.1665, 0.5], ["Pu", "2d", 0, 0.5, 0.5], ["Te", "4i", 0.2535, 0, 0.7435], ["Te", "8j", 0.2448, 0.3364, 0.7439]], "relaxed_in": "r²SCAN+rVV10", "before_relaxation": {"source": "a calculated one from the Alexandria database", "space_group": "C2/m", "cell": {"a": 7.991, "b": 13.836, "c": 7.94, "beta": 109.6}, "sites": [["Na", "2a", 0, 0, 0], ["Na", "4g", 0, 0.3325, 0], ["La", "4h", 0, 0.1665, 0.5], ["Pu", "2d", 0, 0.5, 0.5], ["Te", "4i", 0.253, 0, 0.7387], ["Te", "8j", 0.2431, 0.3366, 0.7395]]}}, "values": {"formation_energy_eV_per_atom": -1.552, "energy_above_hull_meV_per_atom": 0, "cohesive_energy_eV_per_atom": 4.1, "band_gap_eV": 0.96, "gap_is_direct": false, "least_direct_gap_eV": 0.97, "density_g_per_cm3": 5.59, "volume_Å3_per_atom": 33.57, "magnetic_order": "antiferromagnetic", "kind_of_order_is_decided_in_this_method": false, "net_moment_μB_per_formula_unit": 0.0, "formation_energy_with_spin_orbit_eV_per_atom": -1.538, "band_gap_with_spin_orbit_eV": 0.79, "dimensions_of_bonding": 3, "is_polar": false, "nearest_neighbours_Å": {"Pu–Te": 3.16, "La–Te": 3.22, "Na–Te": 3.23}, "neighbours": {"Na1": "6 Te (4 at 3.23 and 2 at 3.29 Å) [NaTe₆ octahedron]", "Na2": "6 Te (2 at 3.23, 2 at 3.25 and 2 at 3.28 Å) [NaTe₆ octahedron]", "La": "6 Te at 3.22 Å [LaTe₆ octahedron]", "Pu": "6 Te at 3.16 Å [PuTe₆ octahedron]", "Te1": "1 Pu at 3.16 Å, 2 La at 3.22 Å and 3 Na (2 at 3.25 and 1 at 3.29 Å)", "Te2": "1 Pu at 3.16 Å, 2 La at 3.22 Å and 3 Na (2 at 3.23 and 1 at 3.28 Å)"}, "lowest_mixture_of_other_formulas": [{"formula": "NaLaTe2", "space_group": "R-3m", "share_of_atoms": 0.667, "formation_energy_eV_per_atom": -1.645, "structure_is_by_analogy": true}, {"formula": "NaPuTe2", "space_group": "R-3m", "share_of_atoms": 0.333, "formation_energy_eV_per_atom": -1.364, "structure_is_from": "Alexandria"}], "energy_above_that_mixture_meV_per_atom": 0}, "notes_on_the_results": {"notes": ["Through its 6 Te, each Na shares edges with 6 Na, 4 La and 2 Pu, and corners with 4 La and 2 Pu. Through its 6 Te, La shares edges with 6 Na, 3 La and 3 Pu, and corners with 6 Na. Through its 6 Te, Pu shares edges with 6 Na and 6 La, and corners with 6 Na.", "The magnetic order is undecided, since the lowest states are too close to rank with confidence.", "The gap depends on the order: in r²SCAN+rVV10 and on the same k-points, another state, with a net moment of 5.0 μB per formula unit, has a gap that is 0.13 eV narrower.", "Its band edges weren't searched for again with spin–orbit coupling, so its gap with that may be too wide."]}, "run_times": {"relaxation_and_ground_state": ["The learned potential PET-OMat, first guess at the structure, which DFT may not use (12 atoms): 9 s on 4 vCPUs (AMD EPYC).", "r²SCAN+rVV10 single point (12 atoms, 3×3×3 k-mesh, spin-polarised): 3.8 min on 4 vCPUs (Intel Xeon).", "r²SCAN+rVV10 single point, 13 runs (spin-polarised): from 32 s (12 atoms, 36 k-points, light settings) to 4.3 min (24 atoms, 48 k-points) on 16 vCPUs (Intel Xeon), summing to 23 min.", "r²SCAN+rVV10 relaxation, 3 runs (spin-polarised): from 4.6 min (24 atoms, 32 k-points, 2 steps) to 12 min (24 atoms, 48 k-points, 4 steps) on 16 vCPUs (Intel Xeon), summing to 22 min.", "r²SCAN+rVV10 single point with band energies, 3 runs (24 atoms, spin-polarised): from 1.8 min (16 k-points, bands at 10 k-points) to 6.0 min (48 k-points, bands at 22 k-points) on 16 vCPUs, summing to 13 min.", "r²SCAN+rVV10+SOC single point with band energies (24 atoms, 16 k-points, bands at 10 k-points): 26 min on 16 vCPUs (Intel Xeon).", "Together these used 23 vCPU-hours."]}}